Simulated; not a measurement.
{"property": "formation energy and charge levels of a defect in a 2D semiconductor or insulator", "host": "monolayer MoSSe (Janus 2H)", "formula": "MoSSe", "defect": "N on a site of Se", "symbol": "N_Se", "series": ["Atoms on a site of Se, in monolayer MoSSe, with what is put in changing", "Monolayers with N on the site of an anion, with the host changing"], "method": "Plane-wave PAW DFT in our DFT code, on a free-standing monolayer that repeats only in its plane, with no symmetry and no vibrations. r²SCAN+rVV10 made 58 rough relaxations in a cell of 48 sites at one k-point, from different sites, remade bonds, random moves and net spins, and from the lowest neutral shapes among 120 relaxations in the learned potential PET-MAD and in another. r²SCAN+rVV10 relaxed the lowest few at each charge in the main cell of 108 sites at Γ, and HSE06, which has no dispersion here, relaxed the lowest few of those, and each charge's shape at the next. r²SCAN+rVV10 also tried HSE06's lowest. rev-vdW-DF2 relaxed only r²SCAN+rVV10's lowest, or failing that HSE06's. Each of these three functionals has its own lattice, which is held. Forces were brought under 0.025 eV/Å. The charges from −2 to +2 were tried. The screened hybrid is a single point on HSE06's structure. It is r²SCAN with a share of exact exchange that follows the sheet's calculated screening, from 6% at short range to 100% at long range. Spin–orbit coupling is only in the values that name it, which are single points with any moment along the normal. Each listed charge's lowest state in the main cell was tested by our DFT code's search for lower electronic states. A charged cell is corrected to a lone defect by our own form of the dielectric-slab correction (after Komsa and others, Phys. Rev. X 4, 031044), with r²SCAN+rVV10's static polarisabilities and the far atoms' potentials.", "lab_check_and_known_error": "This kind missed its lab check for levels, sites and ionisation energies, and passed it for the type of doping. The levels were measured by tunnelling in Mo and W dichalcogenides on substrates, while these sheets are free, and are themselves uncertain by 0.1 to 0.35 eV. With spin–orbit shifts added, HSE06's one-electron levels missed 21 measured depths by 0.30 eV on average (14% of the gap, against a mark of 10%), mostly by being shallower, and ordered 87% of clearly different pairs rightly. Its charge transition levels missed 12 by 0.29 eV (15%), the screened hybrid's by 0.27 (14%), and both ordered only 55% rightly. HSE06 had the measured type of doping in 24 of 26 cases, and the site, shape or spin in 10 of 14, some of them measured on thicker crystals, and two hosts' ionisation energies missed by 3% on average. Before doubtful measurements were set aside those were 25 of 29, 10 of 15 and, for three hosts, 6%. No formation energy was checked against a measurement. In r²SCAN+rVV10, and mostly in Mo and W dichalcogenides, a cell about twice as large moved formation energies and levels by 0.02 eV on average (under 1% of the mean energy or gap), though a shallow carrier's can move by 0.2. In that functional VASP repeated 49 formation energies to 0.02 eV on average (0.7% of their mean size), and 99 levels to under 0.01 eV (0.3% of the gap). In 59 cases from across this kind, a search with three times the starts found an HSE06 state that was over 0.1 eV lower (4% of a typical gap) at 10 of 195 charges, by up to 0.85 eV, though at none in a Mo or W dichalcogenide.", "definitions": "A defect counts as named while its guests stay near their sites and no other atom leaves its own by most of a bond. Other defects of the same atoms, such as swaps, weren't searched in full. Charge transition levels are thermodynamic, between the lowest shapes and spins found at each charge, and include the weakly screened energy of charging a sheet in vacuum. Of the band gaps, only the screened hybrid's and G₀W₀'s have that energy too, so a level just beyond another method's edge (a negative depth) can be inside a free sheet's gap. The screened hybrid's depths can be a few tenths of an eV too large, as its gap is mostly wider than G₀W₀'s and lacks spin–orbit coupling. A substrate or a dielectric would narrow the gap, and make donors and acceptors shallower. A carrier spreads over the cell if its mean weight on the outer half of the atoms is over 60% of that on all. A charge that is only such a carrier isn't counted, and a method that doesn't hold a charge has no value for its levels. A defect that is positive at mid-gap acts as a donor, and one that is negative as an acceptor, while a neutral one may still be a deep trap. There two charges are given where a level lies within 0.1 eV, and a neutral defect's spread carrier counts as given up. The screening length is 2π times the in-plane polarisability. One-electron levels are Kohn–Sham eigenvalues above that method's valence band, aligned by the far atoms with no charge correction. They're among the ten bands on either side of the last filled one, less those that spread over the cell. Without spin or spin–orbit coupling each holds two electrons. HSE06's solid reservoirs have r²SCAN+rVV10's cells, which are scaled to its own minimum unless they hold layers, chains or molecules. In a limit that is rich in one of the host's elements, the monolayer sets the other's, and no further compound is considered. A method in which the monolayer is unstable against its elements has no such limits. Heights count from the bent sheet, and nearest atoms are in Å from the defect's middle, with z along the normal. Moments are Hirshfeld's. A small v is a vacancy.", "notes": ["At the charge +2, r²SCAN+rVV10 didn't hold a further hole at the defect.", "At the charge -2, r²SCAN+rVV10 didn't hold a further electron at the defect."], "host_values": {"vacuum": "Energies count from the mean of the two faces' vacuum levels. In HSE06 that of the S face, at positive z, lies 0.78 eV above the Se face's.", "lattice_constants_Å": {"HSE06": [3.215], "r²SCAN+rVV10": [3.237], "rev-vdW-DF2": [3.236]}, "bonds_in_HSE06_Å": {"Mo–S": [2.4], "Mo–Se": [2.5]}, "band_gap_eV": {"HSE06": 2.1, "screened hybrid": 2.59, "r²SCAN+rVV10": 1.67, "rev-vdW-DF2": 1.61, "r²SCAN+rVV10 with spin–orbit coupling": 1.6, "G₀W₀ from r²SCAN, on HSE06's structure": 2.33}, "valence_band_from_the_vacuum_eV": {"HSE06": -6.07, "screened hybrid": -6.33, "r²SCAN+rVV10": -5.88, "rev-vdW-DF2": -5.86, "r²SCAN+rVV10 with spin–orbit coupling": -5.82}, "static_screening_length_in_r²SCAN+rVV10_Å": 46.3, "formation_energy_eV_per_formula_unit": {"HSE06": -2.58, "r²SCAN+rVV10": -2.38, "rev-vdW-DF2": -2.23}}, "formation_energy_when_neutral_eV": {"from N₂ gas and solid Se (P3_121)": {"HSE06": 1.75, "r²SCAN+rVV10": 1.31, "rev-vdW-DF2": 1.2}}, "charge_with_the_Fermi_level_at_mid_gap": {"HSE06": "0 or -1", "screened hybrid": "0 or -1", "r²SCAN+rVV10": "0 or -1", "rev-vdW-DF2": "0 or -1"}, "charges_stable_within_the_gap": {"HSE06": [0, -1], "screened hybrid": [1, 0, -1]}, "charge_transition_levels": [{"transition": "(+1/0)", "from_the_vacuum_eV": {"HSE06": -6.11, "screened hybrid": -6.08, "r²SCAN+rVV10": -5.97, "rev-vdW-DF2": -5.96, "r²SCAN+rVV10 with spin–orbit coupling": -5.96}, "above_the_valence_band_eV": {"HSE06": -0.04, "screened hybrid": 0.25, "r²SCAN+rVV10": -0.09, "rev-vdW-DF2": -0.1, "r²SCAN+rVV10 with spin–orbit coupling": -0.15}, "below_the_conduction_band_eV": {"HSE06": 2.15, "screened hybrid": 2.34, "r²SCAN+rVV10": 1.76, "rev-vdW-DF2": 1.72, "r²SCAN+rVV10 with spin–orbit coupling": 1.75}}, {"transition": "(0/-1)", "from_the_vacuum_eV": {"HSE06": -5.07, "screened hybrid": -5.07, "r²SCAN+rVV10": -5.04, "rev-vdW-DF2": -5.07, "r²SCAN+rVV10 with spin–orbit coupling": -5.04}, "above_the_valence_band_eV": {"HSE06": 1.0, "screened hybrid": 1.26, "r²SCAN+rVV10": 0.84, "rev-vdW-DF2": 0.79, "r²SCAN+rVV10 with spin–orbit coupling": 0.78}, "below_the_conduction_band_eV": {"HSE06": 1.1, "screened hybrid": 1.33, "r²SCAN+rVV10": 0.83, "rev-vdW-DF2": 0.83, "r²SCAN+rVV10 with spin–orbit coupling": 0.82}}], "agreement_of_the_methods": "HSE06, r²SCAN+rVV10 and rev-vdW-DF2 agree on the sign of the formation energy from the elements, and span 0.55 eV, or 31% of the largest. HSE06, screened hybrid, r²SCAN+rVV10 and rev-vdW-DF2 agree on its charge at mid-gap, though a level lies close to there. From the vacuum, the 4 functionals' (+1/0) levels span 0.15 eV, or 7% of HSE06's gap. From the vacuum, the 4 functionals' (0/-1) levels span 0.03 eV, or 1% of HSE06's gap.", "states": [{"charge": 1, "method": "HSE06", "net_spin_μB": 0, "structure": "One N lies 0.85 Å inwards from a site of Se, with 3 Mo at 1.96 Å.", "Bader_charges_e": ["N -1.14"], "one_electron_levels_in_the_gap_eV": {"HSE06": ["0.52: empty, 50% on Mo, 18% on S, 17% on Se, 15% on N"], "r²SCAN+rVV10 with spin–orbit coupling": ["0.23 (×2): empty"]}, "charge_correction_eV": 0.72, "nearest_atoms": ["N 0.00 0.00 -0.66", "Mo 0.00 -1.74 0.23", "Mo -1.51 0.87 0.23", "Mo 1.51 0.87 0.23", "S 0.00 0.00 1.94", "Se -1.57 2.72 -1.51", "Se 1.58 -2.72 -1.51", "Se -3.14 -0.01 -1.51", "Se -1.58 -2.72 -1.51", "Se 3.14 -0.01 -1.51", "Se 1.57 2.72 -1.51", "Mo 3.23 -1.86 0.15", "Mo 0.00 3.73 0.15", "Mo -3.23 -1.86 0.15"]}, {"charge": 0, "method": "HSE06", "net_spin_μB": 1, "structure": "One N lies 0.78 Å inwards from a site of Se, with 3 Mo at 1.98 Å.", "largest_moments_μB": ["N 0.33", "Mo 0.07", "Mo 0.07", "Mo 0.07", "Mo 0.07", "Mo 0.07", "Mo 0.07"], "Bader_charges_e": ["N -1.14"], "one_electron_levels_in_the_gap_eV": {"HSE06": ["0.11: up, filled, 56% on Mo, 22% on S, 14% on Se, 9% on N", "0.90: down, empty, 45% on Mo, 21% on N, 18% on Se, 15% on S"], "r²SCAN+rVV10 with spin–orbit coupling": ["0.14: filled", "0.48: empty"]}, "nearest_atoms": ["N 0.00 0.00 -0.73", "Mo 0.00 -1.74 0.21", "Mo 1.51 0.87 0.21", "Mo -1.51 0.87 0.21", "S 0.00 0.00 1.90", "Se -1.56 2.71 -1.52", "Se 1.57 -2.71 -1.52", "Se 3.13 0.00 -1.52", "Se 1.56 2.71 -1.52", "Se -3.13 0.00 -1.52", "Se -1.57 -2.71 -1.52", "Mo -3.21 -1.86 0.14", "Mo 3.21 -1.86 0.14", "Mo 0.00 3.71 0.14"]}, {"charge": -1, "method": "HSE06", "net_spin_μB": 0, "structure": "One N lies 0.71 Å inwards from a site of Se, with 3 Mo at 2.00 Å.", "Bader_charges_e": ["N -1.20"], "one_electron_levels_in_the_gap_eV": {"HSE06": ["0.45: filled, 50% on Mo, 17% on N, 17% on Se, 16% on S"], "r²SCAN+rVV10 with spin–orbit coupling": ["0.42 (×2): filled"]}, "charge_correction_eV": 0.75, "nearest_atoms": ["N 0.00 0.00 -0.81", "Mo 0.00 -1.72 0.21", "Mo -1.49 0.86 0.21", "Mo 1.49 0.86 0.20", "S 0.00 0.00 1.90", "Se -1.56 2.69 -1.53", "Se 1.55 -2.70 -1.53", "Se 3.12 0.01 -1.53", "Se 1.56 2.69 -1.53", "Se -3.11 0.01 -1.53", "Se -1.55 -2.70 -1.53", "Mo 0.00 3.70 0.14", "Mo -3.20 -1.85 0.14", "Mo 3.20 -1.85 0.14"]}], "run_times": ["r²SCAN+rVV10 single point in our DFT code (48 atoms): 18 s on 4 vCPUs (AMD EPYC).", "r²SCAN+rVV10 rough relaxations of the search, up to eight in turn, in our DFT code, 14 runs (48 atoms): 25 to 2,914 s each on 4 vCPUs (AMD EPYC, Intel Xeon).", "relaxations with a learned potential, and not DFT (48 atoms): 9 s on one shared H100.", "relaxations with the learned potential PET-MAD, and not DFT (48 atoms): 100 s on 16 vCPUs (AMD EPYC).", "r²SCAN+rVV10 single point in our DFT code, 5 runs (108 atoms): 34 to 119 s each on 16 vCPUs (AMD EPYC, Intel Xeon).", "r²SCAN+rVV10 relaxation in our DFT code, 5 runs (108 atoms): 48 to 466 s each on 16 vCPUs (AMD EPYC, Intel Xeon).", "HSE06 single point in our DFT code (108 atoms): 14 s on one H200.", "HSE06 relaxation in our DFT code, 3 runs (108 atoms): 163 to 437 s each on 16 vCPUs (AMD EPYC, Intel Xeon).", "HSE06 search for a lower electronic state in our DFT code, in which at least one calculation stopped for want of memory, 2 runs (108 atoms): 1,521 to 2,542 s each on 16 vCPUs (AMD EPYC, Intel Xeon).", "HSE06 search for a lower electronic state in our DFT code, 2 runs (108 atoms): 55 to 56 s each on one H200.", "r²SCAN+rVV10 search for a lower electronic state in our DFT code, 3 runs (108 atoms): 217 to 391 s each on 16 vCPUs (AMD EPYC, Intel Xeon).", "screened hybrid single point in our DFT code (108 atoms): 28 s on one H200.", "screened hybrid single point with a search for a lower electronic state in our DFT code, 3 runs (108 atoms): 43 to 99 s each on one H200.", "rev-vdW-DF2 single point in our DFT code (108 atoms): 40 s on 16 vCPUs (AMD EPYC).", "rev-vdW-DF2 relaxation with a search for a lower electronic state in our DFT code, 3 runs (108 atoms): 64 to 235 s each on 16 vCPUs (AMD EPYC, Intel Xeon).", "r²SCAN+rVV10 spin–orbit single point in our DFT code (108 atoms): 14 s on one H200.", "r²SCAN+rVV10 spin–orbit single point with a search for a lower electronic state in our DFT code, 3 runs (108 atoms): 18 to 33 s each on one H200.", "HSE06 search for a lower electronic state in our DFT code (108 atoms): 1,998 s on 16 vCPUs (AMD EPYC)."]}